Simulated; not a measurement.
{"formula": "TlPaCl6", "space_group": "C2/m", "property": "relaxed structure and formation energy", "method": {"name": "r²SCAN+rVV10", "program": "dft", "known_error": "On compounds of Pa to Cm in our tests, with or without rVV10, it missed over 50 measured formation enthalpies by 0.07 to 0.08 eV per atom and 147 volumes by 2.2% on average. Its competing phases and elements may have used any of our builds. Put on one zero, their energies agreed within 0.13 meV per atom in nine of ten, but about one magnetic run in fifty ended in another state."}, "notes": ["The values with spin–orbit coupling rest on a further run, with no atom moved. All the others leave it out. With Pa to Cm we haven't tested the coupling's effect on the formation energy against measurement, and it can differ much between functionals and between programs.", "The hull is built from a list of measured and predicted phases of these elements, in the same method. Most of those were relaxed by a learned potential and then loosely by DFT, which in a few left the potential's cell as it was.", "In our tests the cohesive energies of Th to Cm missed by up to 1 eV per atom.", "Without spin–orbit coupling, which lowers free atoms of Tl, Pb, Bi and Po, the cohesive energy is too high.", "A label such as Cl1 counts that element's sites, in the structure's order.", "The formation energy is relative to hcp Tl, tetragonal Pa and Cl₂ molecules.", "Few compounds of Pa have been made, so a missing competing phase is likelier than usual.", "Protactinium has no stable isotope, so this crystal is radioactive.", "Where empty 5f levels set the gap, that in r²SCAN+rVV10 can be far narrower than a hybrid functional's, and we haven't tested it against measurement.", "With spin–orbit coupling a gap in r²SCAN+rVV10 is usually too narrow, so it needn't be nearer the real one than the gap without."], "caution": "Some of these results are doubtful; see the notes after them.", "structure": {"cell": {"a": 8.029, "b": 9.856, "c": 6.275, "beta": 103.24}, "sites": [["Tl", "2a", 0, 0, 0], ["Pa", "2d", 0, 0.5, 0.5], ["Cl", "4i", 0.2117, 0, 0.6044], ["Cl", "8j", 0.1144, 0.3198, 0.7869]], "relaxed_in": "r²SCAN+rVV10", "before_relaxation": {"source": "a calculated one from the Alexandria database", "space_group": "C2/m", "cell": {"a": 7.413, "b": 11.937, "c": 7.19, "beta": 104.37}, "sites": [["Tl", "2a", 0, 0, 0], ["Pa", "2d", 0, 0.5, 0.5], ["Cl", "4i", 0.2621, 0, 0.7029], ["Cl", "8j", 0.1911, 0.3495, 0.7187]]}}, "values": {"formation_energy_eV_per_atom": -1.964, "energy_above_hull_meV_per_atom": 0, "cohesive_energy_eV_per_atom": 4.1, "band_gap_eV": 2.61, "gap_is_direct": false, "least_direct_gap_eV": 2.63, "density_g_per_cm3": 4.45, "volume_Å3_per_atom": 30.21, "magnetic_order": "none", "formation_energy_with_spin_orbit_eV_per_atom": -1.949, "band_gap_with_spin_orbit_eV": 2.44, "least_direct_gap_with_spin_orbit_eV": 2.44, "dimensions_of_bonding": 3, "is_polar": false, "nearest_neighbours_Å": {"Pa–Cl": 2.55, "Tl–Cl": 3.31}, "neighbours": {"Tl": "12 Cl at 3.31 to 3.78 Å", "Pa": "6 Cl at 2.55 Å [PaCl₆ octahedron]", "Cl1": "1 Pa at 2.55 Å and 2 Tl at 3.31 and 3.78 Å", "Cl2": "1 Pa at 2.55 Å and 2 Tl at 3.55 and 3.62 Å"}, "lowest_mixture_of_other_formulas": [{"formula": "PaCl5", "space_group": "C2/c", "share_of_atoms": 0.75, "formation_energy_eV_per_atom": -2.158, "structure_is_from": "the Materials Project"}, {"formula": "TlCl", "space_group": "Pm-3m", "share_of_atoms": 0.25, "formation_energy_eV_per_atom": -1.214, "structure_is_from": "the Materials Project"}], "energy_above_that_mixture_meV_per_atom": -41}, "notes_on_the_results": {"notes": ["DFT reaches this structure both by itself and after a learned potential has taken the relaxation's first steps. No distortion of lower symmetry was looked for, except any that an order of spins or orbitals brings, so the crystal may be unstable against one.", "The crystal's relaxation moved far from the starting structure.", "Through its 12 Cl, Tl shares faces with 2 Pa, edges with 6 Tl, and corners with 6 Pa. Through its 6 Cl, Pa shares faces with 2 Tl, and corners with 6 Tl.", "The crystal's strongest bonds, judged by their lengths, formed layers before its relaxation, and now form a three-dimensional network. A bond that joins them, Tl–Cl, has shortened from 4.99 to 3.62 Å.", "Another structure of this formula, one from OQMD in space group R-3, lies 5 meV per atom above the crystal, which counts as a tie, and its volume is about 5% larger.", "No moments survive from a start with parallel spins.", "The band gap is indirect, from Γ to a point near k = (0.75, 0, −0.6). The least direct gap lies at Γ. Here k is in the reciprocal axes of the conventional cell."]}, "run_times": {"relaxation_and_ground_state": ["The learned potential PET-MAD, first guess at the structure, which DFT may not use (8 atoms): 21 s on 4 vCPUs (Intel Xeon).", "r²SCAN+rVV10 single point, 3 runs (8 atoms): from 8 s (24 k-points) to 23 s (30 k-points, spin-polarised) on 4 vCPUs (Intel Xeon), summing to 53 s.", "r²SCAN+rVV10 relaxation, 2 runs (8 atoms): 11 s (160 k-points, 2 steps) and 20 s (45 k-points, 9 steps) on 16 vCPUs (Intel Xeon).", "r²SCAN+rVV10 relaxation, 3 runs (8 atoms): from 9 s (24 k-points, 2 steps) to 18 s (3×3×3 k-mesh, 9 steps) on 4 vCPUs (Intel Xeon), summing to 38 s.", "r²SCAN+rVV10 single point with band energies (8 atoms, 40 k-points, bands at 107 k-points): 9 s on 16 vCPUs (Intel Xeon).", "r²SCAN+rVV10 single point with band energies (8 atoms, 40 k-points, bands at 24 k-points): 13 s on 4 vCPUs (Intel Xeon).", "r²SCAN+rVV10+SOC single point with band energies, 2 runs (8 atoms, 24 k-points): 7 s (bands at 12 k-points) and 12 s (with a search for the band edges over many further k-points) on 16 vCPUs (Intel Xeon).", "Together these used 24 vCPU-minutes."]}}